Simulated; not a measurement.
{"formula": "Bi17W3O34", "space_group": "P1", "property": "electric field gradients and quadrupole couplings", "method": {"name": "r²SCAN+U (U = 3 eV on W)", "program": "dft", "known_error": "In our tests on 74 crystals, none a known magnet or with a U, 83 quadrupole couplings lay typically 10% from the measured ones, but small ones can be far off, and in four salts with nearly degenerate d orbitals Fe's Mössbauer splittings were mostly 1.6 to 3 times too large."}, "notes": ["The gradients are for atoms at rest. Vzz is the tensor's principal value of largest size. A coupling is the size of eQVzz/h, for the isotope's tabulated quadrupole moment Q (Stone, IAEA, INDC(NDS)-0833, 2021, and for Bi arXiv:2503.19488). A site's number counts its element's sites in the structure's order. The gradients are calculated with harder PAW data than usual, which can change the gradients at elements other than Bi by about a tenth.", "Spin–orbit coupling is left out, which can move the gradients at and beside Bi and W. In our tests it moved some heavy elements' by next to nothing, and Bi's in Bi₂Se₃ by over half.", "The gradients are those of the magnetic state, whose order, uneven filling of the orbitals or slight distortion can give a site a gradient or an asymmetry that the structure's symmetry forbids. Where it makes a site's atoms differ, the largest is given. An NQR line leaves out the hyperfine field of that order, which would split it.", "The remaining notes are on the crystal's structure and ground state.", "The gap in r²SCAN+U may be too narrow, but a U on Mo or W can also open a gap in a crystal that is really a metal.", "The magnetic orders were compared without spin–orbit coupling, which is strong on W, and can change which is lowest.", "r²SCAN+U can choose the wrong magnetic order, or give one to a crystal that really has none.", "A U can give moments to a compound with one d electron that really has none, as it does the metal SrVO₃, and VO₂, whose ions really pair."], "caution": "Some of these results are doubtful; see the notes after them.", "structure": {"cell": {"a": 10.341, "b": 10.463, "c": 10.461, "alpha": 108.44, "beta": 105.95, "gamma": 113.5}, "sites": [["Bi", "1a", 0, 0, 0], ["Bi", "1a", 0.0115, 0.3308, 0.8562], ["Bi", "1a", 0.1686, 0.063, 0.6854], ["Bi", "1a", 0.2251, 0.387, 0.5405], ["Bi", "1a", 0.2546, 0.7393, 0.4792], ["Bi", "1a", 0.335, 0.103, 0.3966], ["Bi", "1a", 0.411, 0.8191, 0.1866], ["Bi", "1a", 0.4549, 0.1437, 0.0653], ["Bi", "1a", 0.5175, 0.4861, 0.9263], ["Bi", "1a", 0.5844, 0.848, 0.8497], ["Bi", "1a", 0.6783, 0.5384, 0.6707], ["Bi", "1a", 0.715, 0.9201, 0.5848], ["Bi", "1a", 0.7627, 0.2514, 0.457], ["Bi", "1a", 0.8078, 0.5926, 0.359], ["Bi", "1a", 0.8768, 0.9402, 0.2773], ["Bi", "1a", 0.9031, 0.3014, 0.1601], ["Bi", "1a", 0.9681, 0.6614, 0.083], ["W", "1a", 0.0783, 0.6682, 0.7689], ["W", "1a", 0.3243, 0.4261, 0.2467], ["W", "1a", 0.6215, 0.2153, 0.8178], ["O", "1a", 0.05, 0.9364, 0.2024], ["O", "1a", 0.064, 0.2517, 0.0797], ["O", "1a", 0.1554, 0.8752, 0.8316], ["O", "1a", 0.1778, 0.6722, 0.9479], ["O", "1a", 0.1985, 0.6453, 0.6787], ["O", "1a", 0.2218, 0.5031, 0.3558], ["O", "1a", 0.2881, 0.272, 0.667], ["O", "1a", 0.2765, 0.7947, 0.3016], ["O", "1a", 0.2942, 0.2906, 0.372], ["O", "1a", 0.3264, 0.5337, 0.1437], ["O", "1a", 0.3311, 0.2602, 0.1139], ["O", "1a", 0.4476, 0.0638, 0.6453], ["O", "1a", 0.3851, 0.0226, 0.2101], ["O", "1a", 0.517, 0.276, 0.9359], ["O", "1a", 0.4984, 0.8075, 0.6099], ["O", "1a", 0.5429, 0.6063, 0.7883], ["O", "1a", 0.5255, 0.5514, 0.3845], ["O", "1a", 0.5928, 0.2839, 0.5137], ["O", "1a", 0.6421, 0.4118, 0.8101], ["O", "1a", 0.66, 0.1187, 0.9462], ["O", "1a", 0.6391, 0.9975, 0.4022], ["O", "1a", 0.6779, 0.3311, 0.2518], ["O", "1a", 0.7632, 0.6424, 0.1138], ["O", "1a", 0.7763, 0.8838, 0.7923], ["O", "1a", 0.7586, 0.1486, 0.7271], ["O", "1a", 0.8167, -0.0223, 0.0711], ["O", "1a", 0.8706, 0.3852, 0.9881], ["O", "1a", 0.8921, 0.5881, 0.5779], ["O", "1a", 0.9128, 0.6739, 0.8614], ["O", "1a", 0.9896, 0.1959, 0.4033], ["O", "1a", 1.0184, 0.8951, 0.4581], ["O", "1a", 0.9463, 0.4129, 0.6941], ["O", "1a", 0.9771, 0.568, 0.2991], ["O", "1a", 0.9934, 0.1076, 0.7137]], "relaxed_in": "r²SCAN+U (U = 3 eV on W)", "starting_structure": "a calculated one from the Materials Project"}, "values": {"sites": {"Bi1": {"Vzz_1e21_V_per_m2": -46.1, "asymmetry": 0.16, "Vzz_axis": "along a", "isotope": "209Bi", "quadrupole_coupling_size_MHz": 470, "highest_NQR_line_MHz": 78.1}, "Bi2": {"Vzz_1e21_V_per_m2": -35.1, "asymmetry": 0.4, "Vzz_axis": "at 19° to its shortest bond (to O)", "isotope": "209Bi", "quadrupole_coupling_size_MHz": 359, "highest_NQR_line_MHz": 59.0}, "Bi3": {"Vzz_1e21_V_per_m2": -44.1, "asymmetry": 0.54, "Vzz_axis": "at 41° to its shortest bond (to O)", "isotope": "209Bi", "quadrupole_coupling_size_MHz": 450, "highest_NQR_line_MHz": 73.3}, "Bi4": {"Vzz_1e21_V_per_m2": -42.4, "asymmetry": 0.24, "Vzz_axis": "at 36° to its shortest bond (to O)", "isotope": "209Bi", "quadrupole_coupling_size_MHz": 432, "highest_NQR_line_MHz": 71.7}, "Bi5": {"Vzz_1e21_V_per_m2": 31.8, "asymmetry": 0.86, "Vzz_axis": "at 53° to its shortest bond (to O)", "isotope": "209Bi", "quadrupole_coupling_size_MHz": 325, "highest_NQR_line_MHz": 50.7}, "Bi6": {"Vzz_1e21_V_per_m2": -33.4, "asymmetry": 0.28, "Vzz_axis": "at 31° to its shortest bond (to O)", "isotope": "209Bi", "quadrupole_coupling_size_MHz": 341, "highest_NQR_line_MHz": 56.4}, "Bi7": {"Vzz_1e21_V_per_m2": -59.4, "asymmetry": 0.19, "Vzz_axis": "at 21° to its shortest bond (to O)", "isotope": "209Bi", "quadrupole_coupling_size_MHz": 607, "highest_NQR_line_MHz": 101}, "Bi8": {"Vzz_1e21_V_per_m2": -41.6, "asymmetry": 0.13, "Vzz_axis": "at 34° to its shortest bond (to O)", "isotope": "209Bi", "quadrupole_coupling_size_MHz": 425, "highest_NQR_line_MHz": 70.7}, "Bi9": {"Vzz_1e21_V_per_m2": -48.3, "asymmetry": 0.51, "Vzz_axis": "towards a neighbouring O", "isotope": "209Bi", "quadrupole_coupling_size_MHz": 493, "highest_NQR_line_MHz": 80.4}, "Bi10": {"Vzz_1e21_V_per_m2": -48.4, "asymmetry": 0.11, "Vzz_axis": "towards a neighbouring O", "isotope": "209Bi", "quadrupole_coupling_size_MHz": 494, "highest_NQR_line_MHz": 82.3}, "Bi11": {"Vzz_1e21_V_per_m2": -25.0, "asymmetry": 0.22, "Vzz_axis": "at 30° to its shortest bond (to O)", "isotope": "209Bi", "quadrupole_coupling_size_MHz": 255, "highest_NQR_line_MHz": 42.3}, "Bi12": {"Vzz_1e21_V_per_m2": -37.7, "asymmetry": 0.33, "Vzz_axis": "at 29° to its shortest bond (to O)", "isotope": "209Bi", "quadrupole_coupling_size_MHz": 385, "highest_NQR_line_MHz": 63.5}, "Bi13": {"Vzz_1e21_V_per_m2": -33.0, "asymmetry": 0.67, "Vzz_axis": "at 24° to its shortest bond (to O)", "isotope": "209Bi", "quadrupole_coupling_size_MHz": 336, "highest_NQR_line_MHz": 54.0}, "Bi14": {"Vzz_1e21_V_per_m2": -58.6, "asymmetry": 0.24, "Vzz_axis": "at 24° to its shortest bond (to O)", "isotope": "209Bi", "quadrupole_coupling_size_MHz": 598, "highest_NQR_line_MHz": 99.2}, "Bi15": {"Vzz_1e21_V_per_m2": -42.4, "asymmetry": 0.23, "Vzz_axis": "at 27° to its shortest bond (to O)", "isotope": "209Bi", "quadrupole_coupling_size_MHz": 433, "highest_NQR_line_MHz": 71.8}, "Bi16": {"Vzz_1e21_V_per_m2": -31.7, "asymmetry": 0.77, "Vzz_axis": "at 51° to its shortest bond (to O)", "isotope": "209Bi", "quadrupole_coupling_size_MHz": 324, "highest_NQR_line_MHz": 51.3}, "Bi17": {"Vzz_1e21_V_per_m2": -30.8, "asymmetry": 0.34, "Vzz_axis": "along a (towards a neighbouring O)", "isotope": "209Bi", "quadrupole_coupling_size_MHz": 315, "highest_NQR_line_MHz": 51.9}, "W1": {"Vzz_1e21_V_per_m2": -18.0, "asymmetry": 0.83}, "W2": {"Vzz_1e21_V_per_m2": -13.1, "asymmetry": 1.0}, "W3": {"Vzz_1e21_V_per_m2": 17.4, "asymmetry": 0.69}, "O1": {"Vzz_1e21_V_per_m2": 4.69, "asymmetry": 0.15, "isotope": "17O", "quadrupole_coupling_size_MHz": 2.9, "highest_NQR_line_MHz": 0.867}, "O2": {"Vzz_1e21_V_per_m2": -3.0, "asymmetry": 0.87, "isotope": "17O", "quadrupole_coupling_size_MHz": 1.85, "highest_NQR_line_MHz": 0.501}, "O3": {"Vzz_1e21_V_per_m2": 1.21, "asymmetry": 0.92, "isotope": "17O", "quadrupole_coupling_size_MHz": 0.749, "highest_NQR_line_MHz": 0.201}, "O4": {"Vzz_1e21_V_per_m2": 3.64, "asymmetry": 0.28, "isotope": "17O", "quadrupole_coupling_size_MHz": 2.25, "highest_NQR_line_MHz": 0.666}, "O5": {"Vzz_1e21_V_per_m2": -0.9, "asymmetry": 0.86, "isotope": "17O", "quadrupole_coupling_size_MHz": 0.554, "highest_NQR_line_MHz": 0.15}, "O6": {"Vzz_1e21_V_per_m2": 6.19, "asymmetry": 0.32, "isotope": "17O", "quadrupole_coupling_size_MHz": 3.83, "highest_NQR_line_MHz": 1.13}, "O7": {"Vzz_1e21_V_per_m2": 6.25, "asymmetry": 0.73, "isotope": "17O", "quadrupole_coupling_size_MHz": 3.87, "highest_NQR_line_MHz": 1.07}, "O8": {"Vzz_1e21_V_per_m2": 9.17, "asymmetry": 0.49, "isotope": "17O", "quadrupole_coupling_size_MHz": 5.68, "highest_NQR_line_MHz": 1.63}, "O9": {"Vzz_1e21_V_per_m2": -7.49, "asymmetry": 0.19, "isotope": "17O", "quadrupole_coupling_size_MHz": 4.63, "highest_NQR_line_MHz": 1.38}, "O10": {"Vzz_1e21_V_per_m2": -1.45, "asymmetry": 1.0, "isotope": "17O", "quadrupole_coupling_size_MHz": 0.899, "highest_NQR_line_MHz": 0.238}, "O11": {"Vzz_1e21_V_per_m2": 7.61, "asymmetry": 0.07, "isotope": "17O", "quadrupole_coupling_size_MHz": 4.71, "highest_NQR_line_MHz": 1.41}, "O12": {"Vzz_1e21_V_per_m2": -1.9, "asymmetry": 0.11, "isotope": "17O", "quadrupole_coupling_size_MHz": 1.18, "highest_NQR_line_MHz": 0.352}, "O13": {"Vzz_1e21_V_per_m2": -7.76, "asymmetry": 0.65, "isotope": "17O", "quadrupole_coupling_size_MHz": 4.81, "highest_NQR_line_MHz": 1.35}, "O14": {"Vzz_1e21_V_per_m2": -3.53, "asymmetry": 0.15, "isotope": "17O", "quadrupole_coupling_size_MHz": 2.18, "highest_NQR_line_MHz": 0.653}, "O15": {"Vzz_1e21_V_per_m2": -8.28, "asymmetry": 0.09, "isotope": "17O", "quadrupole_coupling_size_MHz": 5.13, "highest_NQR_line_MHz": 1.54}, "O16": {"Vzz_1e21_V_per_m2": -3.97, "asymmetry": 0.68, "isotope": "17O", "quadrupole_coupling_size_MHz": 2.46, "highest_NQR_line_MHz": 0.685}, "O17": {"Vzz_1e21_V_per_m2": 2.25, "asymmetry": 0.49, "isotope": "17O", "quadrupole_coupling_size_MHz": 1.39, "highest_NQR_line_MHz": 0.401}, "O18": {"Vzz_1e21_V_per_m2": -8.18, "asymmetry": 0.54, "isotope": "17O", "quadrupole_coupling_size_MHz": 5.07, "highest_NQR_line_MHz": 1.45}, "O19": {"Vzz_1e21_V_per_m2": -6.97, "asymmetry": 0.23, "isotope": "17O", "quadrupole_coupling_size_MHz": 4.31, "highest_NQR_line_MHz": 1.28}, "O20": {"Vzz_1e21_V_per_m2": -4.82, "asymmetry": 0.23, "isotope": "17O", "quadrupole_coupling_size_MHz": 2.98, "highest_NQR_line_MHz": 0.886}, "O21": {"Vzz_1e21_V_per_m2": -6.42, "asymmetry": 0.69, "isotope": "17O", "quadrupole_coupling_size_MHz": 3.98, "highest_NQR_line_MHz": 1.11}, "O22": {"Vzz_1e21_V_per_m2": 7.15, "asymmetry": 0.76, "isotope": "17O", "quadrupole_coupling_size_MHz": 4.43, "highest_NQR_line_MHz": 1.22}, "O23": {"Vzz_1e21_V_per_m2": 5.5, "asymmetry": 0.65, "isotope": "17O", "quadrupole_coupling_size_MHz": 3.41, "highest_NQR_line_MHz": 0.955}, "O24": {"Vzz_1e21_V_per_m2": -5.83, "asymmetry": 0.66, "isotope": "17O", "quadrupole_coupling_size_MHz": 3.61, "highest_NQR_line_MHz": 1.01}, "O25": {"Vzz_1e21_V_per_m2": -8.55, "asymmetry": 0.37, "isotope": "17O", "quadrupole_coupling_size_MHz": 5.29, "highest_NQR_line_MHz": 1.55}, "O26": {"Vzz_1e21_V_per_m2": -4.73, "asymmetry": 0.68, "isotope": "17O", "quadrupole_coupling_size_MHz": 2.93, "highest_NQR_line_MHz": 0.817}, "O27": {"Vzz_1e21_V_per_m2": 2.91, "asymmetry": 0.72, "isotope": "17O", "quadrupole_coupling_size_MHz": 1.8, "highest_NQR_line_MHz": 0.499}, "O28": {"Vzz_1e21_V_per_m2": 6.67, "asymmetry": 0.3, "isotope": "17O", "quadrupole_coupling_size_MHz": 4.13, "highest_NQR_line_MHz": 1.22}, "O29": {"Vzz_1e21_V_per_m2": -4.65, "asymmetry": 0.97, "isotope": "17O", "quadrupole_coupling_size_MHz": 2.88, "highest_NQR_line_MHz": 0.765}, "O30": {"Vzz_1e21_V_per_m2": 7.18, "asymmetry": 0.71, "isotope": "17O", "quadrupole_coupling_size_MHz": 4.44, "highest_NQR_line_MHz": 1.23}, "O31": {"Vzz_1e21_V_per_m2": 6.24, "asymmetry": 0.86, "isotope": "17O", "quadrupole_coupling_size_MHz": 3.86, "highest_NQR_line_MHz": 1.05}, "O32": {"Vzz_1e21_V_per_m2": -6.07, "asymmetry": 0.4, "isotope": "17O", "quadrupole_coupling_size_MHz": 3.76, "highest_NQR_line_MHz": 1.09}, "O33": {"Vzz_1e21_V_per_m2": 5.5, "asymmetry": 0.39, "isotope": "17O", "quadrupole_coupling_size_MHz": 3.41, "highest_NQR_line_MHz": 0.994}, "O34": {"Vzz_1e21_V_per_m2": -6.33, "asymmetry": 0.84, "isotope": "17O", "quadrupole_coupling_size_MHz": 3.92, "highest_NQR_line_MHz": 1.06}}}, "ground_state": {"method": "r²SCAN+U", "program": "dft", "energy_above_hull_meV_per_atom": 49, "magnetic_order": "ferromagnetic", "kind_of_order_is_decided_in_this_method": false}, "notes_on_the_results": {"notes": ["By Löwdin's projections, Bi10's p orbital along the axis of Vzz holds 0.69 electrons, and the two across it 0.53 each on average; Bi14's p orbital along the axis of Vzz holds 0.66 electrons, and the two across it 0.52 each on average; Bi7's p orbital along the axis of Vzz holds 0.70 electrons, and the two across it 0.53 each on average. These counts move charge from anions to cations, so they compare only between sites with like neighbours, and to about 0.03 electron. In our tests an imbalance of under 0.2 electron followed the gradient poorly.", "Where the asymmetry is near 1, Vzz's sign and axis say little.", "The remaining notes are on the crystal's structure and ground state.", "The crystal's relaxation moved far from the starting structure.", "The magnetic order is undecided, since the lowest states are too close to rank with confidence. The spins lie 10.3 Å or more apart and hardly couple, so they would be paramagnetic at all but the lowest temperatures.", "The electrons with a U may settle in several states, and this is the lowest that a search found in this cell.", "The ground state's band edges weren't searched for again with spin–orbit coupling, so its gap with that may be too wide."]}, "run_times": {"this_property": ["r²SCAN+U single point with electric field gradients (54 atoms, 4×4×4 k-mesh, spin-polarised, 800 eV cutoff): 19 min on 32 vCPUs (AMD EPYC).", "r²SCAN+U single point (54 atoms, 4×4×4 k-mesh, spin-polarised): 17 min on 16 vCPUs (AMD EPYC).", "Together these used 15 vCPU-hours."]}}